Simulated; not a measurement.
{"formula": "RbCdAuSe2", "space_group": "Cmme", "property": "Mössbauer parameters", "of": {"nucleus": "197Au"}, "method": {"name": "r²SCAN+rVV10", "program": "dft", "known_error": "Those of linear gold(I) were 11 to 38% too small, and those of square-planar gold(III) up to 1.9 mm/s off, most of all where the measured one is near zero."}, "notes": ["Spin–orbit coupling is left out, which can move the gradients at and beside Au. In our tests it moved some heavy elements' by next to nothing, and Bi's in Bi₂Se₃ by over half.", "The remaining notes are on the crystal's structure and ground state.", "The gap in r²SCAN+rVV10 is typically 20 to 30% too narrow, by our tests."], "caution": "The crystal's structure or ground state is in some doubt; see the notes after the results.", "values": {"sites": {"Au": {"isomer_shift_mm_per_s": null, "quadrupole_splitting_mm_per_s": -5.21, "Vzz_1e21_V_per_m2": -47.6, "asymmetry": 0.45, "Vzz_axis": "towards a neighbouring Se"}}}, "structure": {"cell": {"a": 6.566, "b": 14.191, "c": 6.123}, "sites": [["Rb", "4g", 0, 0.25, 0.2733], ["Cd", "4a", 0.25, 0, 0], ["Au", "4d", 0, 0, 0.5], ["Se", "8m", 0, 0.1196, 0.7842]], "relaxed_in": "r²SCAN+rVV10", "starting_structure": "a calculated one from the Alexandria database"}, "ground_state": {"method": "r²SCAN+rVV10", "program": "dft", "energy_above_hull_meV_per_atom": 0, "magnetic_order": "none"}, "notes_on_the_results": {"notes": ["The parameters are for atoms at rest. Velocities are for the γ ray of 77.3 keV. The splitting has the sign of eQVzz, for the ground level's tabulated quadrupole moment Q of +547 mb (Stone, IAEA, INDC(NDS)-0833, 2021).", "At Au the isomer shift comes out as +2.23 mm/s.", "By Löwdin's projections in the DFT code, Au's d orbitals hold 9.74 electrons, and dxy + dx²−y² − (dxz + dyz)/2 − dz² is +0.20, with z along the axis of Vzz. These counts move charge from anions to cations, so they compare only between sites with like neighbours, and to about 0.03 electron. A positive imbalance makes Vzz more positive, but uneven p orbitals, which aren't counted, often outweigh it.", "The isomer shift is against a source in Pt, from the density at the nucleus by a straight line that is fitted to the measured shifts of 12 sites. It misses those by nearly a fifth of their range, so the shift isn't given as a value.", "The remaining notes are on the crystal's structure and ground state.", "The crystal's relaxation moved far from the starting structure.", "The crystal's relaxation began in space group P2/c with 10 atoms in the primitive cell, and ended within 0.03 Å of the higher symmetry of space group Cmme."]}, "run_times": {"this_property": ["r²SCAN+rVV10 single point with electric field gradients (10 atoms, 150 k-points): 47 s on 4 vCPUs (Intel Xeon).", "r²SCAN+rVV10 single point (10 atoms, 150 k-points): 13 s on 16 vCPUs (Intel Xeon).", "Together these used 6.6 vCPU-minutes."]}}